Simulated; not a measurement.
{"formula": "Tl2GeSe3", "space_group": "P-1", "property": "orbital make-up of the electronic states", "method": {"name": "r²SCAN+rVV10, with Löwdin's projections of the states", "program": "our DFT code", "known_error": "In our tests on 61 crystals, our DFT code and VASP agreed within 0.05 eV on a centre and 1 point on a share nine times in ten, but another choice of orbitals often changes a share by 10 to 60% of itself, and typically moves a centre by 0.1 eV, or by 0.3 for an early metal's d and 0.7 for a metal's p."}, "notes": ["Our DFT code projects the states on free atoms' orbitals, made orthogonal by Löwdin's method, and our own script averages over energy, so counts and shares are approximate.", "A shell's centre is the mean energy of the middle 80% of its filled states, over all its element's atoms, and its marks are the means around their 10% and 90% points. Its count includes its share of the bonds, so a formally empty shell has one too.", "Energies are from the valence-band top, and states are counted down to −17 eV. A shell may have gaps between its marks, so its centre is a mean and needn't be a level. Weight in a distant band can pull a mark far out, and the centre too.", "The shares of the highest filled and the lowest empty state are means over any states that are degenerate with them. Those within 0.3 eV can differ, since a flatter band nearby can outweigh that state.", "The rest of the states lies in shells that aren't named, such as most elements' outer s, or in no orbital, as between the atoms.", "These states are calculated without spin–orbit coupling, which would split Se 4p and Tl 6p.", "The remaining notes are on the crystal's structure and ground state.", "The gap in r²SCAN+rVV10 is typically 20 to 30% too narrow, by our tests."], "values": {"filled_shells": {"Tl 6s": {"electrons_per_atom": 1.9, "centre_eV": -4.47, "lower_mark_eV": -5.8, "upper_mark_eV": -0.9}, "Tl 6p": {"electrons_per_atom": 1.0, "centre_eV": null, "lower_mark_eV": null, "upper_mark_eV": -0.9}, "Ge 4s": {"electrons_per_atom": 1.3, "centre_eV": -9.56, "lower_mark_eV": -14.6, "upper_mark_eV": -6.5}, "Ge 4p": {"electrons_per_atom": 2.3, "centre_eV": null, "lower_mark_eV": null, "upper_mark_eV": -2.4}, "Se 4p": {"electrons_per_atom": 4.4, "centre_eV": -2.25, "lower_mark_eV": -5.8, "upper_mark_eV": -0.7}}, "shares_within_0.3_eV_of_the_valence_band_top_percent": {"Se 4p": 73, "Tl 6s": 20, "Tl 6p": 5, "Ge 4p": 1, "the rest": 2}, "shares_within_0.3_eV_of_the_conduction_band_bottom_percent": {"Se 4p": 37, "Tl 6p": 27, "Ge 4s": 23, "Ge 4p": 5, "Tl 6s": 4, "the rest": 5}, "shares_of_the_highest_filled_state_percent": {"Se 4p": 71, "Tl 6s": 22, "Tl 6p": 4, "Ge 4p": 1, "the rest": 2}, "shares_of_the_lowest_empty_state_percent": {"Se 4p": 36, "Tl 6p": 30, "Ge 4s": 20, "Ge 4p": 5, "Tl 6s": 2, "the rest": 7}}, "structure": {"cell": {"a": 6.893, "b": 6.885, "c": 8.728, "alpha": 91.09, "beta": 110.97, "gamma": 113.61}, "sites": [["Tl", "2i", 0.1126, 0.4422, 0.3322], ["Tl", "2i", 0.2503, 0.1778, 0.8938], ["Ge", "2i", 0.4318, 0.0483, 0.3126], ["Se", "2i", 0.2245, 0.9656, 0.4932], ["Se", "2i", 0.2357, 0.7755, 0.0794], ["Se", "2i", 0.4842, 0.6025, 0.7353]], "relaxed_in": "r²SCAN+rVV10", "starting_structure": "a calculated one from the Materials Project"}, "ground_state": {"method": "r²SCAN+rVV10", "program": "our DFT code", "energy_above_hull_meV_per_atom": 0, "magnetic_order": "none"}, "notes_on_the_results": {"notes": ["Part of Tl 6p lies far down, among the s bands, which pull its lower mark down to −13.1 eV, and can pull its centre too, which comes out at −3.77 eV, so neither is given as a value.", "Part of Ge 4p lies far down, among the s bands, which pull its lower mark down to −12.9 eV, and can pull its centre too, which comes out at −5.70 eV, so neither is given as a value."]}, "run_times": {"this_property": ["Our DFT code, r²SCAN+rVV10 single point with density of states (12 atoms, 60 k-points, 630-point k-mesh for the density of states): 69 s on 16 vCPUs (AMD EPYC)."]}}